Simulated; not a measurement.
{"formula": "AgCl", "space_group": "Fm-3m", "property": "relaxed structure and ground state", "method": {"name": "r²SCAN+D3", "program": "dft", "in_general": "The crystal is relaxed with density functional theory in a plane-wave PAW code, using r²SCAN+D3, with spin. That is r²SCAN, a meta-GGA functional, with the D3(BJ) correction for dispersion forces. DFT starts from a learned potential's guess (PET-MAD or PET-OMat) where that lies near the starting structure, and from the starting structure too where the guess goes far. A few collinear magnetic orders are tried wherever a moment survives, and the relaxation keeps the starting symmetry unless such an order lowers it. All this is at 0 K, for perfectly ordered crystals, without zero-point energy, spin–orbit coupling or a Hubbard U. D3 adds an attraction between pairs of atoms, whose strength goes by their elements and their numbers of neighbours. It is used with Becke–Johnson damping and without its three-body term. D4 has one, but its pair terms differ too, since they depend on charges and have other fitted numbers. In the binding between layers, chains or molecules, that difference outweighed the triples in about half of 38 crystals that we compared. For some elements the pairs' strength can change abruptly with the number of neighbours, which put steps of up to 75 meV per atom in the energies of their measured crystals as we scaled the cells. Such steps turned up with Cr, Mn, Fe, Co, Ni, Ge, Mo, Tc, Ru, Pd, In, Sn, W, Re, Tl and Pb, though seldom with some of them."}, "structure": {"cell": {"a": 5.503}, "sites": [["Ag", "4a", 0, 0, 0], ["Cl", "4b", 0.5, 0.5, 0.5]], "relaxed_in": "r²SCAN+D3", "starting_structure": "a measured one from the Crystallography Open Database", "before_relaxation": {"space_group": "Fm-3m", "cell": {"a": 5.546}, "sites": [["Ag", "4a", 0, 0, 0], ["Cl", "4b", 0.5, 0.5, 0.5]]}}, "values": {"volume_Å3_per_atom": 20.84, "density_g_per_cm3": 5.71, "formation_energy_eV_per_atom": -0.659, "band_gap_eV": 1.48, "least_direct_gap_eV": 3.64, "magnetic_order": "none"}, "measured": ["Measured at an unlisted temperature: a = 5.546 Å (Hull and Keen, Physical Review B, 1999; COD 9011666). The relaxed volume is 2.3% smaller."], "notes_on_the_results": {"notes": ["Relaxed AgCl: space group Fm-3m, 2 atoms in the primitive cell, 20.84 Å³ per atom, 5.71 g/cm³", "Neighbours: Ag has 6 Cl at 2.75 Å [AgCl₆ octahedron]. Cl has 6 Ag at 2.75 Å. The shortest Ag–Ag distance is 3.89 Å.", "Formation energy: −0.659 eV per atom, from fcc Ag (space group Fm-3m) and Cl₂ molecules.", "Magnetism: no moments survive from a start with parallel spins.", "Band gap (r²SCAN+D3): 1.48 eV, indirect, from L to Γ. The least direct gap is 3.64 eV, at a point near k = (0.11, 0.11, 0). Here k is in the reciprocal axes of the conventional cell."]}, "run_times": {"this_calculation": ["r²SCAN+D3 single point, 2 runs (2 atoms): 4 s (1,024 k-points) and 5 s (6×6×6 k-mesh, spin-polarised) on 4 vCPUs (Intel Xeon).", "r²SCAN+D3 relaxation (2 atoms, 6×6×6 k-mesh, 4 steps): 6 s on 4 vCPUs (Intel Xeon).", "r²SCAN+D3 single point with band energies, 6 runs (2 atoms, 6×6×6 k-mesh): from 1 s (bands at 19 k-points) to 6 s (bands at 68 k-points) on 4 vCPUs (Intel Xeon), summing to 14 s.", "s-dftd3, D3 dispersion energies at several volumes (2 atoms): 1 s on 4 vCPUs (AMD EPYC).", "Together these used 2.0 vCPU-minutes."]}}